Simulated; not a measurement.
{"subject": "Diffusion of one Ti adatom on Ni(111) under 1.5% of biaxial compression", "series": ["Adatoms on Ni(111) under 1.5% of biaxial compression, in which the adatom changes", "Ti adatoms on Ni(111), under strain, in which the biaxial strain changes"], "substrate": "The cell has Ni₆₄ and one adatom, in 9.90 × 9.90 Å at 60°, and is 22.0 Å high. It was cut from the fcc crystal (a = 3.554 Å in RPBE), with close-packed rows along x, and its lowest 32 atoms are held. In RPBE the slab's moments of over 0.3 μB are all parallel. The clean slab was relaxed in each semilocal method, also from one random shake, which found nothing lower by over 0.02 eV. No other reconstruction was tried, whatever the real face does.", "method": {"RPBE": "Plane-wave PAW in the DFT code, with a cutoff of 420 eV (the middle of a smooth one), 3 × 3 k-points centred on Γ, Gaussian smearing of 0.15 eV extrapolated to zero, and a dipole correction. Spin is collinear, with a free moment. Each site and saddle is converged to 0.03 eV/Å on DFT's own forces, and each saddle's DFT curvature along its path is negative or nearly zero, unless a doubt says otherwise. Forces had an SCF tolerance of 1e-6 eV an atom, which is looser than the default. Each energy had the default, and the program's search for lower electronic states. In a magnetic slab that search keeps the order of the slab's moments.", "r²SCAN+rVV10": "Converged in the same way at its own lattice constant (-2.5%), with a cutoff of 510 eV. Its points began at RPBE's, and it had no search of its own for other sites or paths.", "search": "The learned potential PET-OMat-S v1.0.0, corrected to this case's 11 RPBE points, proposed the structures. From 6 unlike places it found 2 sites and traced 2 paths between sites, and 4 exchanges with one surface atom, of which DFT followed the lowest if it came within about 0.6 eV of the hops. Every energy here is DFT's, but which sites a saddle joins, and the stability of each point in other directions, rest on that corrected potential. An exchange that DFT didn't follow can still end far below the adatom's lowest site.", "left_out": "The energies have no zero-point or thermal part, and no spin–orbit coupling. The cell is neutral, and the surface has no defects but those named."}, "known_errors": ["No measurement on a strained, capped, alloyed or partly covered metal was compared. Against 87 measured barriers on flat faces, mostly of metals, r²SCAN+rVV10's median error is 26% (0.08 eV), more often too high than too low, which misses our mark of 20%. Between cases that share an adatom or a substrate and differ by over 0.1 eV, it has the right order in 169 of 186 pairs, with a mean error of 47% of the mean difference. The measurements have errors too, and those of different laboratories sometimes differ severalfold. On the 67 that all three have, the median errors are 25% in r²SCAN+rVV10, 26% in PBEsol and 19% in RPBE.", "Against 26 measured adsorption energies of metal atoms, nearly all on metals, r²SCAN+rVV10's median error is 26% (0.53 eV; always guessing the measured median gives 15%), and it binds too strongly in 21. That misses our mark of 10%.", "A harder search from other starts, begun on another potential, was made for 24 random cases of this sort. It changed none of 31 barriers by over 0.03 eV, and 2 more had a value in only one of the searches. Rearranged structures are only met by chance, and it met one over 0.1 eV below the usual search's lowest in 1 of those cases. In one its lowest site was 1.6 eV (20%) higher.", "In 15 random cases on flat metals, two more layers with a finer k-mesh and more vacuum changed barriers by a mean of 0.01 eV (2% of their mean size) and at most 0.03 eV, and adsorption energies by a mean of 0.04 eV (1% or less of their mean size) and at most 0.14 eV. In 1 case the larger cell gave no barrier. In one more the two cells' lowest sites were unlike structures, 2.8 eV apart.", "In 11 random cases on flat metals, a wider cell changed barriers by a mean of 0.01 eV (3% of their mean size) and at most 0.07 eV, and adsorption energies by a mean of 0.04 eV (1% of their mean size) and at most 0.11 eV. In one more the two cells' lowest sites were unlike structures, 1.1 eV apart."], "meanings": "An adsorption energy is from the clean slab and the free atom, and is negative where the atom binds. A barrier for hopping is the highest saddle on the lowest route that was found from the adatom's lowest site to a copy of it, less that site's energy. A structure counts as rearranged, and not as a site, if an atom of the slab has left its place, or if the adatom lies over 2 Å below where it would touch the slab from above (by covalent radii).", "energies_eV": {"barrier for hopping, in the easiest direction": {"RPBE": 0.107, "r²SCAN+rVV10": 0.097}, "adsorption energy": {"RPBE": -4.889, "r²SCAN+rVV10": -4.894}}, "rates_per_second": {"about": "At 25, 100, 250 and 400 °C, for crossing one copy of that saddle from the site that its barrier counts from, by transition-state theory with no tunnelling or recrossing. Every method takes RPBE's prefactors, which treat the adatom alone, on a held slab, as a quantum harmonic oscillator. The prefactors haven't been checked against measurements, and an error of 0.1 eV in a barrier changes a rate 49-fold at 25 °C and 5.6-fold at 400 °C.", "hopping, in the easiest direction": {"prefactor": "2.8e12, 2.8e12, 2.8e12, 2.8e12 (from vibrations of 3.5, 3.5 and 8.3 THz at the site, and 4.4 and 8.1 THz across the saddle)", "RPBE": "4.4e10, 1.0e11, 2.6e11, 4.5e11", "r²SCAN+rVV10": "6.5e10, 1.4e11, 3.3e11, 5.3e11"}}, "routes_in_RPBE": {"barrier for hopping, in the easiest direction": "Routes of this height span the whole plane. On the corrected potential one of them has 2 moves, of 1.4 and 1.4 Å, and advances by (-1.2, 2.1) Å."}, "sites_and_saddles_in_RPBE": {"lowest site": {"place": "an hcp hollow (above an atom of the second layer)", "nearest_neighbours_A": "3 Ni at 2.22", "height_over_the_clean_slab's_outermost_atom_A": 1.65, "most_displaced_atom_of_the_slab": "Ni, by 0.06 Å", "adatom's_Bader_charge_e": 1.06, "adatom's_Hirshfeld_moment_muB_along_the_top_layer's": -0.4, "change_in_the_work_function_eV": -1.15, "atoms_around_the_adatom_A": "Ti 0.00 0.00 0.00; Ni 1.29 0.75 -1.64; Ni 0.00 -1.49 -1.64; Ni -1.29 0.74 -1.64; Ni 2.47 -1.43 -1.61; Ni 0.00 2.85 -1.61; Ni -2.47 -1.43 -1.61; Ni 0.00 0.00 -3.72; Ni 3.72 0.71 -1.64; Ni 2.48 2.87 -1.64; Ni 1.24 -3.58 -1.64; Ni -1.25 -3.58 -1.64; Ni -2.48 2.87 -1.64; Ni -3.73 0.71 -1.64"}, "saddle of the hop": {"energy_over_the_lowest_site_eV": 0.107, "place": "a bridge", "nearest_neighbours_A": "2 Ni at 2.17, 1 Ni at 2.49", "height_over_the_clean_slab's_outermost_atom_A": 1.67, "most_displaced_atom_of_the_slab": "Ni, by 0.13 Å", "adatom's_Bader_charge_e": 1.06, "adatom's_Hirshfeld_moment_muB_along_the_top_layer's": -0.5, "change_in_the_work_function_eV": -1.13, "adatom's_rough_share_of_the_motion_along_the_path": 0.94, "atoms_around_the_adatom_A": "Ti 0.00 0.00 0.00; Ni -0.53 1.23 -1.71; Ni 0.80 -1.07 -1.70; Ni -1.69 -0.98 -1.55; Ni 1.96 1.13 -1.57; Ni -2.97 1.16 -1.64; Ni -0.49 -3.16 -1.64; Ni 0.76 3.31 -1.65; Ni 3.24 -1.00 -1.65; Ni 0.76 0.44 -3.73; Ni -1.73 3.32 -1.66; Ni 2.01 -3.15 -1.66; Ni -1.72 0.43 -3.72; Ni -0.49 -1.71 -3.72"}, "other site 1": {"energy_over_the_lowest_site_eV": 0.074, "place": "an fcc hollow (above no atom of the second layer)", "nearest_neighbours_A": "3 Ni at 2.22", "height_over_the_clean_slab's_outermost_atom_A": 1.69, "most_displaced_atom_of_the_slab": "Ni, by 0.05 Å", "adatom's_Bader_charge_e": 1.06, "adatom's_Hirshfeld_moment_muB_along_the_top_layer's": -0.47, "change_in_the_work_function_eV": -1.16, "atoms_around_the_adatom_A": "Ti 0.00 0.00 0.00; Ni 0.00 1.47 -1.66; Ni -1.28 -0.74 -1.66; Ni 1.28 -0.74 -1.66; Ni -2.47 1.43 -1.65; Ni 2.48 1.43 -1.65; Ni 0.00 -2.86 -1.65; Ni -1.24 0.71 -3.75; Ni 1.24 0.71 -3.75; Ni 0.00 -1.43 -3.75; Ni -1.24 3.58 -1.68; Ni 1.24 3.58 -1.68; Ni -3.72 -0.72 -1.68; Ni -2.48 -2.86 -1.68; Ni 3.72 -0.72 -1.68; Ni 2.48 -2.86 -1.68"}}, "clean_surface": {"work_function_eV": {"RPBE": 4.92, "r²SCAN+rVV10": 5.04}, "top_layer's_d_band_centre_from_the_Fermi_level_eV": {"RPBE": {"Ni": -1.44}}, "largest_Hirshfeld_moment_of_an_atom_muB": {"RPBE": 0.69, "r²SCAN+rVV10": 0.82}}, "free_atom": {"moment_muB": {"RPBE": 3.7, "r²SCAN+rVV10": 4.0}, "note": "Each is that method's lowest state, while the real atom has 2 unpaired electrons (by ASE's table)."}, "run_times": ["r²SCAN+rVV10 relaxation of a bulk metal in the DFT code (1 atoms): 9 s on 8 vCPUs (AMD EPYC).", "r²SCAN+rVV10 relaxation of a clean slab (64 atoms): 309 s on 16 vCPUs (AMD EPYC).", "RPBE relaxation of a bulk metal in the DFT code (1 atoms): 8 s on 8 vCPUs (AMD EPYC).", "RPBE relaxation of a clean slab, 2 runs (64 atoms): 27 to 422 s each on 16 vCPUs (AMD EPYC, AMD EPYC 9755).", "search for sites and paths on the learned potential PET-OMat-S v1.0.0 (65 atoms): 119 s on 8 vCPUs (AMD EPYC).", "RPBE single points that steer the search in the DFT code, 2 runs (65 atoms): 18 to 19 s each on one H100.", "search for sites and paths on the learned potential PET-OMat-S v1.0.0, corrected to the DFT points so far, 3 runs (65 atoms): 60 to 185 s each on 8 vCPUs (AMD EPYC, Intel Xeon).", "RPBE points that settle a minimum, and its search for lower states, in the DFT code, 2 runs (65 atoms): 35 to 43 s each on one H100.", "RPBE points that settle a saddle, and its search for lower states, in the DFT code (65 atoms): 33 s on one H100.", "RPBE single point of a clean slab, with the search for lower states, in the DFT code (64 atoms): 263 s on 16 vCPUs (Intel Xeon).", "RPBE states of a free atom in the DFT code (1 atoms): 65 s on 8 vCPUs (AMD EPYC).", "RPBE single points for the adatom's vibrations in the DFT code, 2 runs (65 atoms): 28 to 32 s each on one H100.", "r²SCAN+rVV10 single point of a clean slab, with the search for lower states, in the DFT code (64 atoms): 328 s on 16 vCPUs (AMD EPYC).", "r²SCAN+rVV10 states of a free atom in the DFT code (1 atoms): 75 s on 8 vCPUs (AMD EPYC).", "r²SCAN+rVV10 points that settle a minimum, and its search for lower states, in the DFT code, 2 runs (65 atoms): 50 to 51 s each on one H100.", "r²SCAN+rVV10 points that settle a saddle, and its search for lower states, in the DFT code (65 atoms): 69 s on one H100."]}